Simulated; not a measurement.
{"formula": "RbLaTiSe4", "space_group": "P2_1/m", "property": "orbital make-up of the electronic states", "method": {"name": "r²SCAN+rVV10, with Löwdin's projections of the states", "program": "our DFT code", "known_error": "In our tests on 61 crystals, our DFT code and VASP agreed within 0.05 eV on a centre and 1 point on a share nine times in ten, but another choice of orbitals often changes a share by 10 to 60% of itself, and typically moves a centre by 0.1 eV, or by 0.3 for an early metal's d and 0.7 for a metal's p."}, "notes": ["Our DFT code projects the states on free atoms' orbitals, made orthogonal by Löwdin's method, and our own script averages over energy, so counts and shares are approximate.", "A shell's centre is the mean energy of the middle 80% of its filled states, over all its element's atoms, and its marks are the means around their 10% and 90% points. Its count includes its share of the bonds, so a formally empty shell has one too.", "Energies are from the valence-band top, and states are counted down to −12 eV, or −17 for Rb 4p, La 5d, Ti 3d and Se 4p. A shell may have gaps between its marks, so its centre is a mean and needn't be a level. Weight in a distant band can pull a mark far out, and the centre too.", "The shares of the highest filled and the lowest empty state are means over any states that are degenerate with them. Those within 0.3 eV can differ, since a flatter band nearby can outweigh that state.", "The rest of the states lies in shells that aren't named, such as most elements' outer s, or in no orbital, as between the atoms. Most metals' empty p shells aren't projected on, so their neighbours' counts and shares take in part of that weight.", "The d shell of La is wide enough to take in part of the neighbours' states, so its weight in the filled states can be too high.", "The f shell of La is empty in the free atom, so its count is mixed in from other states, and its weight in the filled states depends much on the projection.", "r²SCAN puts the empty f levels of La too low, so their share of the lowest empty states can be too high.", "These states are calculated without spin–orbit coupling, which would split Rb 4p and Se 4p.", "The remaining notes are on the crystal's structure and ground state.", "The gap in r²SCAN+rVV10 is typically 20 to 30% too narrow, by our tests."], "structure": {"cell": {"a": 7.034, "b": 6.963, "c": 9.319, "beta": 108.56}, "sites": [["Rb", "2e", 0.2294, 0.25, 0.4358], ["La", "2e", 0.2722, 0.25, 0.9497], ["Ti", "2e", 0.7144, 0.25, 0.8165], ["Se", "2e", 0.9149, 0.25, 0.0726], ["Se", "2e", 0.9182, 0.25, 0.6587], ["Se", "4f", 0.4839, 0.5096, 0.778]], "relaxed_in": "r²SCAN+rVV10", "starting_structure": "a calculated one from the Alexandria database"}, "values": {"filled_shells": {"Rb 4p": {"electrons_per_atom": 6.0, "centre_eV": -10.21, "lower_mark_eV": -10.3, "upper_mark_eV": -10.1}, "La 5d": {"electrons_per_atom": 1.8, "centre_eV": null, "lower_mark_eV": null, "upper_mark_eV": -0.8}, "La 4f": {"electrons_per_atom": 0.2, "centre_eV": -1.19, "lower_mark_eV": -3.8, "upper_mark_eV": -0.4}, "Ti 3d": {"electrons_per_atom": 2.7, "centre_eV": -1.77, "lower_mark_eV": null, "upper_mark_eV": -0.9}, "Se 4p": {"electrons_per_atom": 4.7, "centre_eV": -1.66, "lower_mark_eV": -2.9, "upper_mark_eV": -0.6}}, "shares_within_0.3_eV_of_the_valence_band_top_percent": {"Se 4p": 88, "La 5d": 4, "Ti 3d": 3, "La 4f": 3, "the rest": 2}, "shares_within_0.3_eV_of_the_conduction_band_bottom_percent": {"Ti 3d": 57, "La 5d": 15, "Se 4p": 13, "La 4f": 8, "the rest": 6}, "shares_of_the_highest_filled_state_percent": {"Se 4p": 89, "La 4f": 3, "La 5d": 3, "Ti 3d": 3, "the rest": 2}, "shares_of_the_lowest_empty_state_percent": {"Ti 3d": 59, "La 5d": 16, "Se 4p": 11, "La 4f": 5, "the rest": 9}}, "ground_state": {"method": "r²SCAN+rVV10", "program": "our DFT code", "energy_above_hull_meV_per_atom": 12, "magnetic_order": "none"}, "notes_on_the_results": {"notes": ["Part of La 5d lies far down, among the s bands, which pull its lower mark down to −10.6 eV, and can pull its centre too, which comes out at −2.66 eV, so neither is given as a value.", "Part of Ti 3d lies far down, among the s bands, which pull its lower mark down to −5.4 eV, so that isn't given as a value.", "The highest energy at which Rb 4p holds most of the states is −10.12 eV, and the next band begins 6.65 eV above that."]}, "run_times": {"this_property": ["Our DFT code, r²SCAN+rVV10 single point with density of states (14 atoms, 48 k-points, 504-point k-mesh for the density of states): 45 s on 16 vCPUs (AMD EPYC)."]}}